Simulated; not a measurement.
{"formula": "PbZrS3", "space_group": "Pnma", "property": "lattice thermal conductivity", "of": {"temperature_K": 300}, "method": {"name": "the phonons' Boltzmann equation with three-phonon, four-phonon and isotope scattering, and wave-like tunnelling between branches, on forces from r²SCAN", "program": "The DFT code, phono3py 4.13 and FourPhonon 1.3, with our own scripts for the force constants", "known_error": "In our test of r²SCAN near 300 K on 7 crystals with such strongly damped phonons, it was typically a factor of 1.4 from the measured value, and mostly too low."}, "notes": ["The conductivity is a mean over directions, for the perfect lattice as it is at 0 K, whether or not that survives to this temperature.", "The force constants were fitted to the forces in 70 randomly displaced supercells, with Born charges found by perturbation theory with r²SCAN.", "The strongest bonds set the cubic forces' share, which says little of a loosely held atom.", "The carriers' medians are weighted by the heat that each mode carries, and that of the free path needn't be the product of the other two. These medians follow whichever modes still carry the heat, so more scattering can raise them.", "The carriers' speed along a direction is only its part that way, and the figures that name no direction are of the mean.", "Branches are counted from the lowest at each wavevector.", "The phonons' mesh has 315 wavevectors, and a listed mode's share of the heat is that of all its equivalent wavevectors together. The modes nearest Γ also stand for the longer waves that the mesh misses, so their shares, and those of the lowest frequencies, depend on the mesh. The four-phonon rates are sampled at random, so the lifetime and share of a mode that is scattered mostly that way can be far off.", "Tunnelling between branches is in the conductivity, and is left out of the shares of the heat and of the medians.", "Wavevectors q are in the reciprocal axes of the conventional cell.", "The vibrations are calculated without spin–orbit coupling, which can shift them with such heavy atoms."], "caution": "Some of these results are doubtful; see the notes after them.", "structure": {"cell": {"a": 9.239, "b": 3.801, "c": 14.027}, "sites": [["Pb", "4c", 0.026, 0.25, 0.1734], ["Zr", "4c", 0.1659, 0.25, 0.5482], ["S", "4c", 0.0084, 0.25, 0.3952], ["S", "4c", 0.1708, 0.25, 0.9897], ["S", "4c", 0.2717, 0.25, 0.714]], "relaxed_in": "r²SCAN", "starting_structure": "a measured one from the Crystallography Open Database"}, "values": {"conductivity_W_per_m_K": 1.3, "conductivity_by_axis_W_per_m_K": {"a": 0.63, "b": 2.6, "c": 0.54}, "isotopically_pure_conductivity_W_per_m_K": 1.3, "conductivity_in_100_nm_grains_W_per_m_K": 1.0, "conductivity_by_axis_within_one_100_nm_grain_W_per_m_K": {"a": 0.44, "b": 2.2, "c": 0.38}, "frequency_below_which_heat_is_carried_in_100_nm_grains_cm-1": {"50%": 56, "90%": 148}, "percent_of_heat_by_the_lowest_three_branches_in_100_nm_grains": 27, "lattice_thermal_diffusivity_mm2_per_s": 0.81, "isochoric_heat_capacity_MJ_per_m3_K": 1.56, "heat_carriers": {"median_free_path_nm": 10, "median_speed_km_per_s": 1.6, "median_lifetime_ps": 6.6, "percent_of_heat_capacity_that_carries_half_the_heat": 1.9}, "heat_carriers_along_the_best_direction": {"median_speed_km_per_s": 1.6, "median_lifetime_ps": 3.7, "percent_of_heat_capacity_that_carries_half_the_heat": 1.9}, "heat_carriers_along_the_worst_direction": {"median_speed_km_per_s": 1.2, "median_lifetime_ps": 32, "percent_of_heat_capacity_that_carries_half_the_heat": 0.09}, "frequency_below_which_heat_is_carried_cm-1": {"50%": 44, "90%": 129}, "percent_of_heat_by_frequency_cm-1": {"0 to 20": 28, "20 to 40": 19, "40 to 60": 15, "60 to 80": 6, "80 to 100": 8, "100 to 120": 9, "120 to 140": 6, "140 to 160": 2, "160 to 180": 1, "180 to 200": 1, "over 200": 5}, "percent_of_heat_by_branch": {"1": 17, "2": 14, "3": 9, "4": 3, "5": 4, "6": 1, "7 to 60": 51}, "modes_that_carry_the_most_heat": [{"branch": 3, "at": "q = (0, 1/15, 0)", "equivalent_wavevectors": 2, "frequency_cm-1": 25, "speed_km_per_s": 3.8, "lifetime_ps": 44, "percent_of_heat": 5.1}, {"branch": 1, "at": "q = (0, 1/15, 0)", "equivalent_wavevectors": 2, "frequency_cm-1": 10, "speed_km_per_s": 1.6, "lifetime_ps": 150, "percent_of_heat": 3.1}, {"branch": 1, "at": "q = (0, 0, 1/3)", "equivalent_wavevectors": 2, "frequency_cm-1": 12, "speed_km_per_s": 1.4, "lifetime_ps": 130, "percent_of_heat": 3.1}, {"branch": 2, "at": "q = (1/7, 1/15, 0)", "equivalent_wavevectors": 4, "frequency_cm-1": 14, "speed_km_per_s": 1.7, "lifetime_ps": 71, "percent_of_heat": 2.8}, {"branch": 3, "at": "q = (1/7, 0, 0)", "equivalent_wavevectors": 2, "frequency_cm-1": 13, "speed_km_per_s": 2.4, "lifetime_ps": 61, "percent_of_heat": 2.2}, {"branch": 1, "at": "q = (1/7, 1/15, 1/3)", "equivalent_wavevectors": 8, "frequency_cm-1": 17, "speed_km_per_s": 1.4, "lifetime_ps": 32, "percent_of_heat": 1.9}, {"branch": 2, "at": "q = (1/7, 0, 1/3)", "equivalent_wavevectors": 4, "frequency_cm-1": 16, "speed_km_per_s": 1.6, "lifetime_ps": 36, "percent_of_heat": 1.8}, {"branch": 2, "at": "q = (0, 1/15, 0)", "equivalent_wavevectors": 2, "frequency_cm-1": 12, "speed_km_per_s": 2.1, "lifetime_ps": 51, "percent_of_heat": 1.8}], "heat_capacity_weighted_anharmonic_linewidth_percent_of_frequency": 4.7, "cubic_forces_at_classical_thermal_displacements_percent_of_harmonic": 18, "four_phonon_percent_of_heat_carrying_phonons_scattering": 17, "tunnelling_percent_of_conductivity": 13}, "ground_state": {"method": "r²SCAN", "program": "dft", "energy_above_hull_meV_per_atom": 0, "magnetic_order": "none"}, "notes_on_the_results": {"notes": ["The conductivity would be 28% higher without four-phonon scattering, and unchanged in the relaxation-time approximation.", "Our own correction for the longest sound waves, which phono3py's mesh samples poorly, gives 10% of the conductivity.", "The grains' walls are taken to scatter every phonon. The conductivity in grains includes 0.16 W/(m K) of tunnelling, which was calculated again with the walls' scattering added to the modes' widths. The values by axis within one grain include tunnelling.", "Tunnelling isn't calculated again for the mean values without four-phonon scattering and with one isotope of each element, but is held at 0.16 W/(m K).", "By the fitted force constants, the lowest optical mode at Γ is 25 cm⁻¹, moving the atoms mostly along b, with 62% of its kinetic energy on Pb, 19% on S and 19% on Zr; and the lowest mode of the waves that double the cell, at q = (0, 0, 1/2), is 17 cm⁻¹, moving the atoms mostly along b, with 56% of its kinetic energy on Pb, 22% on S and 22% on Zr. Under 40 cm⁻¹ the fit can be off by tens of cm⁻¹, and can hide a weak instability. A mode can be low because its atoms are heavy, so these shares needn't show which atom is held most loosely.", "At 300 K its phonons are strongly damped. Heat then also shifts their frequencies, which is left out, and can change the value by a third or more.", "A separate calculation of its harmonic spectrum, by frozen waves, found no imaginary mode at its own wavevectors.", "The remaining notes are on the crystal's structure and ground state.", "Spin–orbit coupling narrows the gap in r²SCAN little, if at all. In our tests on such compounds of Pb, Bi or Po, that gap was typically 20 to 30% narrower than HSE06's, which may itself be too wide."]}, "run_times": {"this_property": ["Drawing of randomly displaced supercells: 1 s on 4 vCPUs (AMD EPYC).", "r²SCAN single point, 74 runs: from 11 s (60 atoms, 5 k-points) to 57 s (100 atoms, 12 k-points) on 16 vCPUs (AMD EPYC), summing to 28 min.", "r²SCAN DFPT permittivity and Born charges with their ground state (20 atoms, 36 k-points, further k-points of its own for the field's response): 50 s on 16 vCPUs (AMD EPYC).", "phono3py and FourPhonon, phonon Boltzmann transport with three-phonon scattering and randomly sampled four-phonon processes, after a fit of force constants to given forces (20 atoms, 315 three-phonon q-points): 2.6 min on 16 vCPUs (AMD EPYC).", "Together these used 8.3 vCPU-hours."]}}